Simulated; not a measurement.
{"formula": "BeTe", "space_group": "P6_3mc", "property": "point defect", "of": {"defect": "Ga on Be's site"}, "method": {"name": "r²SCAN supercell at one k-point, searched from several starting structures in PBEsol, corrected for its size, and set against HSE06's band edges", "program": "VASP 6.6.1, with our DFT code for the band edges and the permittivity, and pydefect 0.10.1 for the correction"}, "notes": ["Charges from +1 to −1 were calculated, in a supercell of 48 atoms whose images lie 10.3 Å apart. There, at one mean-value k-point, away from Γ, VASP relaxed twelve defect structures with PBEsol, and then, with r²SCAN, the best at each charge that the defect held. A relaxation stops, often at its first step in the second functional, once it is predicted to gain under 4 meV more in the first or 8 meV in the second, and that gain is counted. One that runs out of steps may have up to 50 meV left. The size correction (after Kumagai and Oba) uses a static permittivity of 7.9 to 8.3 by axis.", "The remaining notes are on the crystal's structure and ground state.", "The gap in r²SCAN is typically 20 to 30% too narrow, by our tests.", "With spin–orbit coupling a gap in r²SCAN is usually too narrow, so it needn't be nearer the real one than the gap without."], "caution": "Some of these results are doubtful; see the notes after them.", "values": {"host_band_gap_eV": 2.92, "stable_charges": [1, 0, -1], "transition_levels": [{"charges": "+1/0", "above_valence_band_eV": 1.94, "below_conduction_band_eV": 0.98}, {"charges": "0/-1", "above_valence_band_eV": 1.94, "below_conduction_band_eV": 0.98}], "formation_energy_with_fermi_level_at_valence_band_top_eV": {"+1": -0.31, "0": 1.63, "-1": 3.56}, "formation_energy_with_fermi_level_in_mid_gap_eV": 1.15, "growth_for_these_energies": {"favours_the_defect": "most", "chemical_potentials_from_elements_at_0_K_eV": {"Ga": -0.63, "Be": -0.66}, "in_equilibrium_with": ["solid GaTe from the Materials Project"]}, "unpaired_electrons": {"+1": 0, "0": 1, "-1": 0}, "capture_of_a_carrier": {"charge_before": 0, "captures": "hole", "zero_phonon_line_eV": 1.94, "relaxation_energy_eV": 0.22, "mean_phonon_energy_meV": 33, "huang_rhys_factor": 6.8, "classical_barrier_to_nonradiative_capture_eV": 3.3, "emission_peak_if_radiative_eV": 1.71, "emission_width_at_300_K_eV": 0.27}}, "structure": {"cell": {"a": 3.987, "c": 6.582}, "sites": [["Be", "2b", "1/3", "2/3", 0], ["Te", "2b", "1/3", "2/3", 0.3736]], "relaxed_in": "r²SCAN", "starting_structure": "a calculated one from the Materials Project"}, "ground_state": {"method": "r²SCAN", "program": "our DFT code", "energy_above_hull_meV_per_atom": 6, "magnetic_order": "none"}, "notes_on_the_results": {"notes": ["Aligned by the mean electrostatic potential, HSE06's valence-band top lies 0.28 eV below r²SCAN's, and its conduction-band bottom 0.07 eV above r²SCAN's, whose gap is 2.57 eV with the supercell's settings. These values leave out spin–orbit coupling, which narrows the ground state's gap by 0.29 eV. Unless it is said below, a deep level stays put while those edges move, so its depth changes by that edge's shift.", "At a charge of +1, it has 4 Te at 2.58 Å, where Be had 4 Te at 2.45 Å. At a charge of 0, with one unpaired electron and 38% of the atoms' spin on one Ga, it has 4 Te at 2.68 Å, where Be had 4 Te at 2.45 Å. At a charge of −1, it has 2 Be at 2.68 to 2.75 Å and 6 Te at 2.72 to 3.23 Å, where Be had 4 Te at 2.45 Å (of which 1 Te is now 4.27 Å away), and lies 1.9 Å off the site.", "At a charge of 0 the defect can capture a hole from the valence-band top, which frees 1.94 eV. The atoms then move, by 2.7 amu^½ Å in mass-weighted distance, and give 0.22 eV to phonons, so the emission peaks at 1.71 eV. Of that relaxation, 0.03 eV is the correction for the cell's size, mostly for the ions' polarisation beyond it. The motion and its forces are only those within the cell. By the forces that set off that motion, the phonons' mean energy is 33 meV, and so the Huang–Rhys factor is 6.8. That makes the band 0.20 eV wide at half its height in the cold, and 0.27 eV at 300 K. The two states' parabolas cross 3.3 eV up, which is the classical barrier to capture without light. Any error in HSE06's gap passes into these energies. Stiff modes rule the phonons' mean energy, so the Huang–Rhys factor is a lower bound. In our tests in GaN, this method's emission peaks were 0.15 to 0.9 eV too low.", "With the Fermi level less than 0.31 eV above the valence-band top its energy is below zero, so it would form until it had pushed the Fermi level back.", "The charge 0 is stable by only 0.01 eV, which is within this method's error, so it may not be stable at all. Only the nearest neighbours are listed, so longer bonds may be left out. HSE06 often makes so wide a gap too narrow, by a few tenths of an eV or, in the widest, by over 2 eV, so levels may lie further from one edge or both than is given, and one just inside the true gap may be missed. The edges' error also passes into the formation energies of charged states, and of those with a shallow or localised carrier.", "The remaining notes are on the crystal's structure and ground state.", "The crystal lies 6 meV per atom above another structure of this formula, one from the Materials Project in space group F-43m."], "on_the_method": {"known_error": "Twenty donors' levels were 0.15 eV from measured ones on average, but the seven deeper than 0.1 eV were 0.4 off and the worst 1.4; formation energies were 0.5 eV off for Schottky and Frenkel pairs, nearly all in halides, and a like calculation of neutral oxygen vacancies was 0.8 eV off."}}, "run_times": {"this_property": ["Our DFT code, r²SCAN single point (4 atoms, 144 k-points): 3 s on 4 vCPUs (AMD EPYC).", "Our DFT code, HSE06 single point (4 atoms, 144 k-points): 9 s on 16 vCPUs (AMD EPYC).", "Our DFT code, r²SCAN single point with band energies (4 atoms, 320 k-points, bands at 4 k-points): 8 s on 4 vCPUs (AMD EPYC).", "Our DFT code, r²SCAN DFPT Γ-point phonons, permittivity and Born charges with their ground state (4 atoms, 144 k-points, 600-point k-mesh for the density and further k-points of its own for the field's response): 31 s on 4 vCPUs (AMD EPYC).", "pydefect, finite-size charge corrections, 13 runs: 2 to 3 s each on 4 vCPUs (AMD EPYC), summing to 32 s.", "Its runs, timed or not, include those on the perfect crystal, and any on an element, but not those behind its hull of competing phases."]}}